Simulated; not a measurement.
{"material": "amorphous Zr₅₈Hf₂₇La₁₅ oxynitride with 28% N", "nominal_atomic_percent": {"Hf": 10.04, "La": 5.58, "N": 17.59, "O": 45.22, "Zr": 21.57}, "how_its_cells_were_made": "The learned potential PET-MAD-S 1.6 cooled 6 melts of about 100 atoms (starting temperature 4200 to 4500 K) at 91 to 290 K/ps, with its pressure corrected to DFT's, to 45% of their starting temperature, and then to 300 K in a few ps. VASP, in r²SCAN+rVV10 without spin, then relaxed each glass's atoms and volume at 0 K. Springs kept the hot anions from pairing. So fast a quench leaves more disorder than a real glass has, and the composition may really crystallise or unmix.", "cell": "Number 4 of 6. One cell's values scatter about the glass's.", "atoms_in_the_cell": {"Hf": 10, "La": 5, "N": 17, "O": 44, "Zr": 21}, "structure": {"method": "A learned potential's quench, last relaxed in r²SCAN+rVV10 by our DFT code.", "cubic_cell_side_angstrom": 10.841, "positions_angstrom": {"Hf": [[1.68, 4.35, 7.94], [1.47, 7.63, 9.94], [3.14, 0.64, 2.32], [1.57, 9.33, 4.71], [2.88, 5.14, 0.45], [0.63, 9.84, 1.67], [6.42, 6.16, 9.56], [0.73, 3.05, 2.61], [9.65, 6.47, 7.87], [5.73, 3.48, 0.35]], "La": [[3.8, 3.91, 4.44], [3.8, 7.14, 7.4], [8.7, 8.63, 10.73], [4.73, 8.95, 0.06], [9.07, 4.06, 0.23]], "N": [[9.63, 6.2, 4.51], [10.7, 2.94, 6.84], [7.32, 2.18, 0.87], [6.37, 5.33, 4.08], [5.49, 1.88, 9.5], [8.18, 10.08, 8.69], [0.3, 8.19, 5.98], [0.45, 0.01, 5.72], [5.03, 8.17, 2.64], [2.76, 5.25, 6.38], [2.02, 5.76, 9.37], [5.89, 10.52, 6.15], [3.12, 7.71, 4.88], [2.43, 9.57, 2.71], [9.22, 2.07, 9.6], [6.98, 4.14, 9.52], [8.41, 7.83, 6.7]], "O": [[4.81, 5.41, 10.59], [6.94, 10.32, 0.49], [0.93, 4.96, 1.35], [4.48, 0.53, 0.83], [2.66, 2.11, 5.79], [6.52, 7.44, 0.41], [7.81, 0.83, 3.6], [1.48, 2.45, 9.08], [0.02, 2.6, 0.83], [8.77, 7.12, 1.98], [0.32, 0.05, 8.44], [5.57, 2.77, 2.66], [4.85, 0.22, 3.46], [2.85, 7.29, 0.66], [9.41, 4.25, 2.69], [3.5, 5.39, 2.45], [5.81, 5.56, 7.52], [8.72, 10.58, 5.84], [2.64, 2.53, 2.9], [0.93, 4.66, 4.06], [10.32, 9.48, 3.41], [0.68, 0.81, 2.75], [3.26, 10.17, 5.46], [0.23, 8.02, 0.77], [3.11, 0.57, 8.08], [2.93, 8.6, 9.15], [10.02, 10.57, 0.45], [8.36, 6.64, 9.45], [6.95, 4.91, 1.44], [5.76, 8.09, 8.79], [10.09, 4.74, 9.01], [7.43, 2.03, 7.55], [5.41, 2.48, 5.95], [0.22, 5.46, 6.78], [1.92, 0.37, 0.41], [7.26, 7.96, 4.16], [8.44, 5.0, 6.78], [8.08, 3.1, 4.99], [3.7, 3.39, 8.31], [1.05, 7.32, 3.36], [3.58, 3.22, 0.35], [10.61, 8.06, 8.78], [10.47, 2.46, 4.18], [5.63, 7.82, 6.09]], "Zr": [[6.42, 0.75, 2.02], [9.9, 4.18, 5.17], [3.43, 1.7, 9.8], [6.98, 6.25, 5.81], [4.9, 9.08, 4.56], [9.24, 8.1, 4.7], [7.46, 1.01, 9.8], [9.97, 0.56, 4.2], [3.14, 7.37, 2.74], [9.07, 3.28, 8.0], [1.31, 6.36, 5.29], [10.48, 6.16, 2.48], [5.7, 3.38, 7.98], [6.91, 9.13, 7.41], [6.7, 6.84, 2.45], [4.12, 0.85, 6.42], [0.13, 1.2, 10.23], [10.11, 9.67, 7.28], [7.19, 1.21, 5.65], [7.28, 3.73, 3.16], [1.18, 1.39, 7.04]]}}, "density": {"method": "The volume that VASP's r²SCAN+rVV10 gave after the learned potential's quench.", "known_error": "It was 4% from the measured density (root mean square) in 45 oxide glasses and dense films.", "g_per_cm3": 6.96}, "thermal_conductivity": {"method": "Calculated by the harmonic theory of Allen and Feldman, in r²SCAN+rVV10 without spin, by our plane-wave PAW DFT code. That relaxed the cell's atoms again at its volume, to 0.003 eV/Å, and found its force constants by perturbation theory, at 500 eV and Γ. They were interpolated to 4×4×4 wavevectors, with the long-ranged forces of the Born charges. A mode's diffusivity sums its couplings to the others by the heat flux, and we gave that sum's delta function a Gaussian's standard deviation of 1.1 meV, which is four spacings of the lower half of the modes. The modes have Bose–Einstein statistics, and the structure is frozen at every temperature. Anharmonicity, the long free paths of sound waves, any electrons' heat and a film's interfaces are left out.", "known_error": "It usually reads low, and it failed its check on films. For about 55 bulk oxide glasses at room temperature, it gave a median 0.8 of the measured value, and 0.65 to 1.1 for eight in ten. About a quarter of those were measured as diffusivities, which we multiplied by our own heat capacities. For 19 oxide and nitride films the median was 0.8 too, but that range was 0.5 to 1.6, and it predicted the changes between one laboratory's films no better than assuming none. In–Zn and In–Ga–Zn oxides read 0.45 to 0.75, and no oxide of Hf or Zr could be checked. Other temperatures are nearly unchecked, and the cold values can be much lower still, as Si₃N₄'s was at 100 K.", "at_300_k_w_per_m_k": 0.891, "along_x_y_and_z_at_300_k_w_per_m_k": [0.903, 0.877, 0.892], "by_temperature_w_per_m_k": {"100 K": 0.431, "150 K": 0.608, "200 K": 0.737, "250 K": 0.827, "300 K": 0.891, "400 K": 0.968, "500 K": 1.01, "600 K": 1.04}}, "dielectric_response": {"method": "Perturbation theory in r²SCAN+rVV10 by our DFT code, on a shifted 2×2×2 mesh, with the ions' part from the harmonic modes at Γ. One soft mode can dominate that part in a cell.", "known_error": "These weren't themselves checked against measurements. In 356 oxide cells both constants were a median 2% above those of a method in VASP, whose static constant erred by about 25% against measured oxides. That one was 1.6 to 1.8 times too high for five of nine films with much La or Zr, and only 0.4 to 0.6 of the four highest measured constants, those of Nb₂O₅, SrTa₂O₆, LaLuO₃ and a bismuth borate.", "electronic_dielectric_constant": 5.58, "static_dielectric_constant": 28.2, "mean_born_charges_e": {"Hf": 4.95, "La": 4.33, "N": -3.34, "O": -2.72, "Zr": 5.01}}, "notes_on_the_results": {"remarks": ["1 of the 6 melts showed Bragg peaks at first, and ended amorphous only when cooled again, faster."]}, "run_times": ["r²SCAN+rVV10 relaxation, perturbation theory with a field and Allen–Feldman sums in our DFT code (97 atoms): 626 s on 16 vCPUs (AMD EPYC)."]}